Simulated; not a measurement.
{"series": "Quadrupole couplings: added H atoms in amorphous In–Ga–Zn oxides with In:Ga = 3:1", "what_changes": "Zn's share of the cations, and the rate of cooling where the members' names differ in it", "about": "These values are gathered from the members' own records, and the series may have further members that aren't given here. A pair of members is compared in the methods that have both. The methods disagree on it if two put it in opposite orders, each by more than any stated margin, and it's otherwise too close to tell if one is within that margin. Signs are counted likewise. A percentage is null where the mean size is within the margin. Agreement between methods doesn't show that they're right.", "quantities": [{"quantity": "the mean over a film of the size of ²H's C_Q at a hydroxyl's H at charge +1, in MHz", "methods_and_checks": ["Plane-wave PAW DFT in VASP 6.6.1, with the potentials In_d, Ga_d_GW, Zn, O and H, at 450 eV, in a periodic amorphous cell of about 72 metal atoms, made self-consistent at the one k-point (¼, ¼, ¼). Each run begins with a rough one in PBEsol, which in a charged cell gives a BRMIX warning, as it starts from neutral atoms. Every run is a single point at a structure that r²SCAN relaxed in our DFT code, in a cell that a learned potential had quenched. A defect's structure is a minimum from a search about one site. It needn't be the lowest there, nor its charge the stable one. The cell has one defect for about 100 O, and a uniform background cancels any charge. Its O are matched to the perfect film's by the least movement, which also names any vacant site, and a distance from the defect is from the nearest of that site and its H. r²SCAN and LAK are meta-GGAs, and HSE06 is a screened hybrid. A quadrupole coupling, as NMR sees it, is C_Q = eQV_zz/h, where V_zz is the largest principal value in size of the electric field gradient at the nucleus, with the atoms at rest and no spin. η is that tensor's asymmetry, from 0 to 1, and near 1 the sign of C_Q means little. Q is 2.85783 for ²H, −25.58 for ¹⁷O, 772 for ¹¹⁵In, 107 for ⁷¹Ga and 122 for ⁶⁷Zn, in mb (Pyykkö, Mol. Phys. 116, 1328, 2018), the last good to 8%. The cores are frozen, so their polarisation is left out. The atoms described are any H, any hydroxyl's O, the nearest metal to any H on metal and, where electrons are trapped, the nearby metal or pair of metals whose spheres gain most s electrons in r²SCAN. Beside an H, those must also match the metals that hold the electrons in our DFT code. If that leaves no O or no metal, the most changed one is added, which is that within 4 Å whose 1s level the defect moves most, up or down. In, Ga and Zn count as bonded to O within 2.65, 2.35 and 2.5 Å, and to H within 2.45, 2.2 and 2.25, and H to O within 1.3. Against PySCF's r²SCAN with all electrons in 11 small molecules, the gradients at In, Ga and Zn were on average 10 to 12% too small with the usual potentials, and 2 to 4% with semicore ones, which free the next s and p shells. With either they were about 4% too small at O, and 3% too large at H. In four cells of amorphous InGaZnO₄, semicore potentials raised In's by 10%, Ga's by 9% and Zn's by 4%. No value here is corrected for that. In five defects' cells with the usual potentials, a cutoff of 600 eV or four k-points moved an element's in r²SCAN by under 1% on average. No larger cell was tried, and no second code has repeated a film. Against seven measured couplings of Zn, Ga and O in crystalline oxides and hydroxides, r²SCAN's median miss was 20%, which misses our bar of 15%, LAK's 20% and HSE06's 18%. r²SCAN's were 20 to 26% too small at three Ga, 43% at the one Zn, and up to 17% too large at three O. With semicore potentials, which we tried afterwards, its median miss was 18%. We found none at In or H, or in a film. Sites with no such form, which can be most of them, give no value. Two sites that lead to one form count once, and a quantity is over those that have it in all its methods. The methods share their atoms, so they can agree on a difference that is only the sample's scatter."], "members": [{"member": "In:Ga:Zn = 3:1:0, cooled at 10 K/ps", "note": "Over 33 values, with a standard error of about 0.007. In 11, the form leaves a lasting rearrangement of the film. In 3, the form lies over another that a wider search found at its site. In 1, the form relaxes to another structure in HSE06.", "r²SCAN": 0.238, "LAK": 0.237, "HSE06": 0.239}, {"member": "In:Ga:Zn = 3:1:1, cooled at 10 K/ps", "note": "Over 32 values, with a standard error of about 0.007. In 3, the form lies over another that a wider search found at its site. In 5, the form leaves a lasting rearrangement of the film. In 1, the form relaxes to another structure in HSE06.", "r²SCAN": 0.243, "LAK": 0.242, "HSE06": 0.244}, {"member": "In:Ga:Zn = 3:1:2, cooled at 10 K/ps", "note": "Over 29 values, with a standard error of about 0.009. In 4, the form leaves a lasting rearrangement of the film. In 2, the form lies over another that a wider search found at its site. In 2, the form relaxes to another structure in HSE06.", "r²SCAN": 0.241, "LAK": 0.239, "HSE06": 0.242}], "agreement": {"margin": 0.013, "all methods": {"on_each_member's_sign": {"agree": 3, "disagree": 0}, "on_each_pair's_order": {"agree": 0, "disagree": 0, "too_close_to_tell": 3}}, "LAK against r²SCAN": {"on_each_member's_sign": {"agree": 3, "disagree": 0}, "on_each_pair's_order": {"agree": 0, "disagree": 0, "too_close_to_tell": 3}, "mean_difference": -0.00133, "mean_absolute_difference_as_percent_of_the_mean_size": 0.6, "mean_absolute_difference_in_changes_between_members_as_percent_of_their_mean_size": null}, "HSE06 against r²SCAN": {"on_each_member's_sign": {"agree": 3, "disagree": 0}, "on_each_pair's_order": {"agree": 0, "disagree": 0, "too_close_to_tell": 3}, "mean_difference": 0.001, "mean_absolute_difference_as_percent_of_the_mean_size": 0.4, "mean_absolute_difference_in_changes_between_members_as_percent_of_their_mean_size": null}}}, {"quantity": "the mean over a film of the size of ²H's C_Q at a hydroxyl's H at charge −1 (with two electrons trapped on metals), in MHz", "methods_and_checks": ["Plane-wave PAW DFT in VASP 6.6.1, with the potentials In_d, Ga_d_GW, Zn, O and H, at 450 eV, in a periodic amorphous cell of about 72 metal atoms, made self-consistent at the one k-point (¼, ¼, ¼). Each run begins with a rough one in PBEsol, which in a charged cell gives a BRMIX warning, as it starts from neutral atoms. Every run is a single point at a structure that r²SCAN relaxed in our DFT code, in a cell that a learned potential had quenched. A defect's structure is a minimum from a search about one site. It needn't be the lowest there, nor its charge the stable one. The cell has one defect for about 100 O, and a uniform background cancels any charge. Its O are matched to the perfect film's by the least movement, which also names any vacant site, and a distance from the defect is from the nearest of that site and its H. r²SCAN and LAK are meta-GGAs, and HSE06 is a screened hybrid. A quadrupole coupling, as NMR sees it, is C_Q = eQV_zz/h, where V_zz is the largest principal value in size of the electric field gradient at the nucleus, with the atoms at rest and no spin. η is that tensor's asymmetry, from 0 to 1, and near 1 the sign of C_Q means little. Q is 2.85783 for ²H, −25.58 for ¹⁷O, 772 for ¹¹⁵In, 107 for ⁷¹Ga and 122 for ⁶⁷Zn, in mb (Pyykkö, Mol. Phys. 116, 1328, 2018), the last good to 8%. The cores are frozen, so their polarisation is left out. The atoms described are any H, any hydroxyl's O, the nearest metal to any H on metal and, where electrons are trapped, the nearby metal or pair of metals whose spheres gain most s electrons in r²SCAN. Beside an H, those must also match the metals that hold the electrons in our DFT code. If that leaves no O or no metal, the most changed one is added, which is that within 4 Å whose 1s level the defect moves most, up or down. In, Ga and Zn count as bonded to O within 2.65, 2.35 and 2.5 Å, and to H within 2.45, 2.2 and 2.25, and H to O within 1.3. Against PySCF's r²SCAN with all electrons in 11 small molecules, the gradients at In, Ga and Zn were on average 10 to 12% too small with the usual potentials, and 2 to 4% with semicore ones, which free the next s and p shells. With either they were about 4% too small at O, and 3% too large at H. In four cells of amorphous InGaZnO₄, semicore potentials raised In's by 10%, Ga's by 9% and Zn's by 4%. No value here is corrected for that. In five defects' cells with the usual potentials, a cutoff of 600 eV or four k-points moved an element's in r²SCAN by under 1% on average. No larger cell was tried, and no second code has repeated a film. Against seven measured couplings of Zn, Ga and O in crystalline oxides and hydroxides, r²SCAN's median miss was 20%, which misses our bar of 15%, LAK's 20% and HSE06's 18%. r²SCAN's were 20 to 26% too small at three Ga, 43% at the one Zn, and up to 17% too large at three O. With semicore potentials, which we tried afterwards, its median miss was 18%. We found none at In or H, or in a film. Sites with no such form, which can be most of them, give no value. Two sites that lead to one form count once, and a quantity is over those that have it in all its methods. The methods share their atoms, so they can agree on a difference that is only the sample's scatter."], "members": [{"member": "In:Ga:Zn = 3:1:0, cooled at 10 K/ps", "note": "Over 32 values, with a standard error of about 0.010. In 20, the form is shallow in r²SCAN, and may ionise in a larger cell. In 32, the form is of a sort that in HSE06 is almost never as stable as charge +1, except in Ga-rich films with no In. In 16, the form leaves a lasting rearrangement of the film. In 2, the form relaxes to another structure in HSE06. In 4, the form lies over another that a wider search found at its site.", "r²SCAN": 0.23, "LAK": 0.229, "HSE06": 0.232}, {"member": "In:Ga:Zn = 3:1:1, cooled at 10 K/ps", "note": "Over 33 values, with a standard error of about 0.007. In 33, the form is of a sort that in HSE06 is almost never as stable as charge +1, except in Ga-rich films with no In. In 19, the form is shallow in r²SCAN, and may ionise in a larger cell. In 18, the form leaves a lasting rearrangement of the film. In 9, the form lies over another that a wider search found at its site. In 1, the form relaxes to another structure in HSE06.", "r²SCAN": 0.24, "LAK": 0.239, "HSE06": 0.241}, {"member": "In:Ga:Zn = 3:1:2, cooled at 10 K/ps", "note": "Over 28 values, with a standard error of about 0.008. In 20, the form is shallow in r²SCAN, and may ionise in a larger cell. In 28, the form is of a sort that in HSE06 is almost never as stable as charge +1, except in Ga-rich films with no In. In 11, the form leaves a lasting rearrangement of the film. In 3, the form relaxes to another structure in HSE06. In 3, the form lies over another that a wider search found at its site.", "r²SCAN": 0.25, "LAK": 0.249, "HSE06": 0.251}], "agreement": {"margin": 0.013, "all methods": {"on_each_member's_sign": {"agree": 3, "disagree": 0}, "on_each_pair's_order": {"agree": 1, "disagree": 0, "too_close_to_tell": 2}}, "LAK against r²SCAN": {"on_each_member's_sign": {"agree": 3, "disagree": 0}, "on_each_pair's_order": {"agree": 1, "disagree": 0, "too_close_to_tell": 2}, "mean_difference": -0.001, "mean_absolute_difference_as_percent_of_the_mean_size": 0.4, "mean_absolute_difference_in_changes_between_members_as_percent_of_their_mean_size": 0.0}, "HSE06 against r²SCAN": {"on_each_member's_sign": {"agree": 3, "disagree": 0}, "on_each_pair's_order": {"agree": 1, "disagree": 0, "too_close_to_tell": 2}, "mean_difference": 0.00133, "mean_absolute_difference_as_percent_of_the_mean_size": 0.6, "mean_absolute_difference_in_changes_between_members_as_percent_of_their_mean_size": 5.0}}}, {"quantity": "the mean over a film of the size of ²H's C_Q at an H on metal at charge −1, in MHz", "methods_and_checks": ["Plane-wave PAW DFT in VASP 6.6.1, with the potentials In_d, Ga_d_GW, Zn, O and H, at 450 eV, in a periodic amorphous cell of about 72 metal atoms, made self-consistent at the one k-point (¼, ¼, ¼). Each run begins with a rough one in PBEsol, which in a charged cell gives a BRMIX warning, as it starts from neutral atoms. Every run is a single point at a structure that r²SCAN relaxed in our DFT code, in a cell that a learned potential had quenched. A defect's structure is a minimum from a search about one site. It needn't be the lowest there, nor its charge the stable one. The cell has one defect for about 100 O, and a uniform background cancels any charge. Its O are matched to the perfect film's by the least movement, which also names any vacant site, and a distance from the defect is from the nearest of that site and its H. r²SCAN and LAK are meta-GGAs, and HSE06 is a screened hybrid. A quadrupole coupling, as NMR sees it, is C_Q = eQV_zz/h, where V_zz is the largest principal value in size of the electric field gradient at the nucleus, with the atoms at rest and no spin. η is that tensor's asymmetry, from 0 to 1, and near 1 the sign of C_Q means little. Q is 2.85783 for ²H, −25.58 for ¹⁷O, 772 for ¹¹⁵In, 107 for ⁷¹Ga and 122 for ⁶⁷Zn, in mb (Pyykkö, Mol. Phys. 116, 1328, 2018), the last good to 8%. The cores are frozen, so their polarisation is left out. The atoms described are any H, any hydroxyl's O, the nearest metal to any H on metal and, where electrons are trapped, the nearby metal or pair of metals whose spheres gain most s electrons in r²SCAN. Beside an H, those must also match the metals that hold the electrons in our DFT code. If that leaves no O or no metal, the most changed one is added, which is that within 4 Å whose 1s level the defect moves most, up or down. In, Ga and Zn count as bonded to O within 2.65, 2.35 and 2.5 Å, and to H within 2.45, 2.2 and 2.25, and H to O within 1.3. Against PySCF's r²SCAN with all electrons in 11 small molecules, the gradients at In, Ga and Zn were on average 10 to 12% too small with the usual potentials, and 2 to 4% with semicore ones, which free the next s and p shells. With either they were about 4% too small at O, and 3% too large at H. In four cells of amorphous InGaZnO₄, semicore potentials raised In's by 10%, Ga's by 9% and Zn's by 4%. No value here is corrected for that. In five defects' cells with the usual potentials, a cutoff of 600 eV or four k-points moved an element's in r²SCAN by under 1% on average. No larger cell was tried, and no second code has repeated a film. Against seven measured couplings of Zn, Ga and O in crystalline oxides and hydroxides, r²SCAN's median miss was 20%, which misses our bar of 15%, LAK's 20% and HSE06's 18%. r²SCAN's were 20 to 26% too small at three Ga, 43% at the one Zn, and up to 17% too large at three O. With semicore potentials, which we tried afterwards, its median miss was 18%. We found none at In or H, or in a film. Sites with no such form, which can be most of them, give no value. Two sites that lead to one form count once, and a quantity is over those that have it in all its methods. The methods share their atoms, so they can agree on a difference that is only the sample's scatter."], "members": [{"member": "In:Ga:Zn = 3:1:0, cooled at 10 K/ps", "note": "Over 34 values, with a standard error of about 0.003. In 11, the form leaves a lasting rearrangement of the film. In 34, the form is of a sort that usually isn't the lowest at this charge. In 1, the form relaxes to another structure in HSE06. In 3, the form lies over another that a wider search found at its site. In 1, the form is shallow in r²SCAN, and may ionise in a larger cell.", "r²SCAN": 0.06}, {"member": "In:Ga:Zn = 3:1:1, cooled at 10 K/ps", "note": "Over 32 values, with a standard error of about 0.003. In 12, the form leaves a lasting rearrangement of the film. In 32, the form is of a sort that usually isn't the lowest at this charge. In 1, the form lies over another that a wider search found at its site. In 1, the form relaxes to another structure in HSE06."}, {"member": "In:Ga:Zn = 3:1:2, cooled at 10 K/ps", "note": "Over 28 values, with a standard error of about 0.003. In 28, the form is of a sort that usually isn't the lowest at this charge. In 8, the form leaves a lasting rearrangement of the film. In 2, the form relaxes to another structure in HSE06.", "LAK": 0.059, "HSE06": 0.058}]}, {"quantity": "the mean over a film of the size of ¹¹⁵In's C_Q at a metal with a share of the trapped electrons at charge −1 (with two electrons trapped on metals), in MHz", "methods_and_checks": ["Plane-wave PAW DFT in VASP 6.6.1, with the potentials In_d, Ga_d_GW, Zn, O and H, at 450 eV, in a periodic amorphous cell of about 72 metal atoms, made self-consistent at the one k-point (¼, ¼, ¼). Each run begins with a rough one in PBEsol, which in a charged cell gives a BRMIX warning, as it starts from neutral atoms. Every run is a single point at a structure that r²SCAN relaxed in our DFT code, in a cell that a learned potential had quenched. A defect's structure is a minimum from a search about one site. It needn't be the lowest there, nor its charge the stable one. The cell has one defect for about 100 O, and a uniform background cancels any charge. Its O are matched to the perfect film's by the least movement, which also names any vacant site, and a distance from the defect is from the nearest of that site and its H. r²SCAN and LAK are meta-GGAs, and HSE06 is a screened hybrid. A quadrupole coupling, as NMR sees it, is C_Q = eQV_zz/h, where V_zz is the largest principal value in size of the electric field gradient at the nucleus, with the atoms at rest and no spin. η is that tensor's asymmetry, from 0 to 1, and near 1 the sign of C_Q means little. Q is 2.85783 for ²H, −25.58 for ¹⁷O, 772 for ¹¹⁵In, 107 for ⁷¹Ga and 122 for ⁶⁷Zn, in mb (Pyykkö, Mol. Phys. 116, 1328, 2018), the last good to 8%. The cores are frozen, so their polarisation is left out. The atoms described are any H, any hydroxyl's O, the nearest metal to any H on metal and, where electrons are trapped, the nearby metal or pair of metals whose spheres gain most s electrons in r²SCAN. Beside an H, those must also match the metals that hold the electrons in our DFT code. If that leaves no O or no metal, the most changed one is added, which is that within 4 Å whose 1s level the defect moves most, up or down. In, Ga and Zn count as bonded to O within 2.65, 2.35 and 2.5 Å, and to H within 2.45, 2.2 and 2.25, and H to O within 1.3. Against PySCF's r²SCAN with all electrons in 11 small molecules, the gradients at In, Ga and Zn were on average 10 to 12% too small with the usual potentials, and 2 to 4% with semicore ones, which free the next s and p shells. With either they were about 4% too small at O, and 3% too large at H. In four cells of amorphous InGaZnO₄, semicore potentials raised In's by 10%, Ga's by 9% and Zn's by 4%. No value here is corrected for that. In five defects' cells with the usual potentials, a cutoff of 600 eV or four k-points moved an element's in r²SCAN by under 1% on average. No larger cell was tried, and no second code has repeated a film. Against seven measured couplings of Zn, Ga and O in crystalline oxides and hydroxides, r²SCAN's median miss was 20%, which misses our bar of 15%, LAK's 20% and HSE06's 18%. r²SCAN's were 20 to 26% too small at three Ga, 43% at the one Zn, and up to 17% too large at three O. With semicore potentials, which we tried afterwards, its median miss was 18%. We found none at In or H, or in a film. Sites with no such form, which can be most of them, give no value. Two sites that lead to one form count once, and a quantity is over those that have it in all its methods. The methods share their atoms, so they can agree on a difference that is only the sample's scatter."], "members": [{"member": "In:Ga:Zn = 3:1:0, cooled at 10 K/ps", "note": "Over 48 values, with a standard error of about 15. In 32, the form is shallow in r²SCAN, and may ionise in a larger cell. In 48, the form is of a sort that in HSE06 is almost never as stable as charge +1, except in Ga-rich films with no In. In 25, the form leaves a lasting rearrangement of the film. In 2, the form relaxes to another structure in HSE06. In 4, the form lies over another that a wider search found at its site.", "r²SCAN": 263.0, "HSE06": 280.0}, {"member": "In:Ga:Zn = 3:1:1, cooled at 10 K/ps", "note": "Over 38 values, with a standard error of about 16. In 38, the form is of a sort that in HSE06 is almost never as stable as charge +1, except in Ga-rich films with no In. In 20, the form is shallow in r²SCAN, and may ionise in a larger cell. In 22, the form leaves a lasting rearrangement of the film. In 11, the form lies over another that a wider search found at its site. In 1, the form relaxes to another structure in HSE06.", "LAK": 281.0, "HSE06": 290.0}, {"member": "In:Ga:Zn = 3:1:2, cooled at 10 K/ps", "note": "Over 34 values, with a standard error of about 14. In 25, the form is shallow in r²SCAN, and may ionise in a larger cell. In 34, the form is of a sort that in HSE06 is almost never as stable as charge +1, except in Ga-rich films with no In. In 18, the form leaves a lasting rearrangement of the film. In 6, the form relaxes to another structure in HSE06.", "r²SCAN": 265.0, "LAK": 275.0, "HSE06": 285.0}]}, {"quantity": "the mean over a film of the size of ¹¹⁵In's C_Q at the most changed metal within 4 Å at charge +1, in MHz", "methods_and_checks": ["Plane-wave PAW DFT in VASP 6.6.1, with the potentials In_d, Ga_d_GW, Zn, O and H, at 450 eV, in a periodic amorphous cell of about 72 metal atoms, made self-consistent at the one k-point (¼, ¼, ¼). Each run begins with a rough one in PBEsol, which in a charged cell gives a BRMIX warning, as it starts from neutral atoms. Every run is a single point at a structure that r²SCAN relaxed in our DFT code, in a cell that a learned potential had quenched. A defect's structure is a minimum from a search about one site. It needn't be the lowest there, nor its charge the stable one. The cell has one defect for about 100 O, and a uniform background cancels any charge. Its O are matched to the perfect film's by the least movement, which also names any vacant site, and a distance from the defect is from the nearest of that site and its H. r²SCAN and LAK are meta-GGAs, and HSE06 is a screened hybrid. A quadrupole coupling, as NMR sees it, is C_Q = eQV_zz/h, where V_zz is the largest principal value in size of the electric field gradient at the nucleus, with the atoms at rest and no spin. η is that tensor's asymmetry, from 0 to 1, and near 1 the sign of C_Q means little. Q is 2.85783 for ²H, −25.58 for ¹⁷O, 772 for ¹¹⁵In, 107 for ⁷¹Ga and 122 for ⁶⁷Zn, in mb (Pyykkö, Mol. Phys. 116, 1328, 2018), the last good to 8%. The cores are frozen, so their polarisation is left out. The atoms described are any H, any hydroxyl's O, the nearest metal to any H on metal and, where electrons are trapped, the nearby metal or pair of metals whose spheres gain most s electrons in r²SCAN. Beside an H, those must also match the metals that hold the electrons in our DFT code. If that leaves no O or no metal, the most changed one is added, which is that within 4 Å whose 1s level the defect moves most, up or down. In, Ga and Zn count as bonded to O within 2.65, 2.35 and 2.5 Å, and to H within 2.45, 2.2 and 2.25, and H to O within 1.3. Against PySCF's r²SCAN with all electrons in 11 small molecules, the gradients at In, Ga and Zn were on average 10 to 12% too small with the usual potentials, and 2 to 4% with semicore ones, which free the next s and p shells. With either they were about 4% too small at O, and 3% too large at H. In four cells of amorphous InGaZnO₄, semicore potentials raised In's by 10%, Ga's by 9% and Zn's by 4%. No value here is corrected for that. In five defects' cells with the usual potentials, a cutoff of 600 eV or four k-points moved an element's in r²SCAN by under 1% on average. No larger cell was tried, and no second code has repeated a film. Against seven measured couplings of Zn, Ga and O in crystalline oxides and hydroxides, r²SCAN's median miss was 20%, which misses our bar of 15%, LAK's 20% and HSE06's 18%. r²SCAN's were 20 to 26% too small at three Ga, 43% at the one Zn, and up to 17% too large at three O. With semicore potentials, which we tried afterwards, its median miss was 18%. We found none at In or H, or in a film. Sites with no such form, which can be most of them, give no value. Two sites that lead to one form count once, and a quantity is over those that have it in all its methods. The methods share their atoms, so they can agree on a difference that is only the sample's scatter."], "members": [{"member": "In:Ga:Zn = 3:1:0, cooled at 10 K/ps", "note": "Over 25 values, with a standard error of about 13. In 9, the form leaves a lasting rearrangement of the film. In 3, the form lies over another that a wider search found at its site.", "r²SCAN": 181.0, "LAK": 179.0, "HSE06": 190.0}, {"member": "In:Ga:Zn = 3:1:1, cooled at 10 K/ps", "note": "Over 22 values, with a standard error of about 14. In 4, the form leaves a lasting rearrangement of the film. In 1, the form lies over another that a wider search found at its site. In 1, the form relaxes to another structure in HSE06.", "r²SCAN": 226.0, "LAK": 224.0, "HSE06": 238.0}, {"member": "In:Ga:Zn = 3:1:2, cooled at 10 K/ps", "note": "Over 11 values, with a standard error of about 22. In 1, the form leaves a lasting rearrangement of the film. In 1, the form relaxes to another structure in HSE06.", "r²SCAN": 234.0, "LAK": 233.0, "HSE06": 247.0}], "agreement": {"margin": 31.0, "all methods": {"on_each_member's_sign": {"agree": 3, "disagree": 0}, "on_each_pair's_order": {"agree": 2, "disagree": 0, "too_close_to_tell": 1}}, "LAK against r²SCAN": {"on_each_member's_sign": {"agree": 3, "disagree": 0}, "on_each_pair's_order": {"agree": 2, "disagree": 0, "too_close_to_tell": 1}, "mean_difference": -1.67, "mean_absolute_difference_as_percent_of_the_mean_size": 0.8, "mean_absolute_difference_in_changes_between_members_as_percent_of_their_mean_size": 1.9}, "HSE06 against r²SCAN": {"on_each_member's_sign": {"agree": 3, "disagree": 0}, "on_each_pair's_order": {"agree": 2, "disagree": 0, "too_close_to_tell": 1}, "mean_difference": 11.3, "mean_absolute_difference_as_percent_of_the_mean_size": 5.3, "mean_absolute_difference_in_changes_between_members_as_percent_of_their_mean_size": 7.5}}}, {"quantity": "the mean over a film of the size of ¹¹⁵In's C_Q at the nearest metal to an H on metal at charge −1, in MHz", "methods_and_checks": ["Plane-wave PAW DFT in VASP 6.6.1, with the potentials In_d, Ga_d_GW, Zn, O and H, at 450 eV, in a periodic amorphous cell of about 72 metal atoms, made self-consistent at the one k-point (¼, ¼, ¼). Each run begins with a rough one in PBEsol, which in a charged cell gives a BRMIX warning, as it starts from neutral atoms. Every run is a single point at a structure that r²SCAN relaxed in our DFT code, in a cell that a learned potential had quenched. A defect's structure is a minimum from a search about one site. It needn't be the lowest there, nor its charge the stable one. The cell has one defect for about 100 O, and a uniform background cancels any charge. Its O are matched to the perfect film's by the least movement, which also names any vacant site, and a distance from the defect is from the nearest of that site and its H. r²SCAN and LAK are meta-GGAs, and HSE06 is a screened hybrid. A quadrupole coupling, as NMR sees it, is C_Q = eQV_zz/h, where V_zz is the largest principal value in size of the electric field gradient at the nucleus, with the atoms at rest and no spin. η is that tensor's asymmetry, from 0 to 1, and near 1 the sign of C_Q means little. Q is 2.85783 for ²H, −25.58 for ¹⁷O, 772 for ¹¹⁵In, 107 for ⁷¹Ga and 122 for ⁶⁷Zn, in mb (Pyykkö, Mol. Phys. 116, 1328, 2018), the last good to 8%. The cores are frozen, so their polarisation is left out. The atoms described are any H, any hydroxyl's O, the nearest metal to any H on metal and, where electrons are trapped, the nearby metal or pair of metals whose spheres gain most s electrons in r²SCAN. Beside an H, those must also match the metals that hold the electrons in our DFT code. If that leaves no O or no metal, the most changed one is added, which is that within 4 Å whose 1s level the defect moves most, up or down. In, Ga and Zn count as bonded to O within 2.65, 2.35 and 2.5 Å, and to H within 2.45, 2.2 and 2.25, and H to O within 1.3. Against PySCF's r²SCAN with all electrons in 11 small molecules, the gradients at In, Ga and Zn were on average 10 to 12% too small with the usual potentials, and 2 to 4% with semicore ones, which free the next s and p shells. With either they were about 4% too small at O, and 3% too large at H. In four cells of amorphous InGaZnO₄, semicore potentials raised In's by 10%, Ga's by 9% and Zn's by 4%. No value here is corrected for that. In five defects' cells with the usual potentials, a cutoff of 600 eV or four k-points moved an element's in r²SCAN by under 1% on average. No larger cell was tried, and no second code has repeated a film. Against seven measured couplings of Zn, Ga and O in crystalline oxides and hydroxides, r²SCAN's median miss was 20%, which misses our bar of 15%, LAK's 20% and HSE06's 18%. r²SCAN's were 20 to 26% too small at three Ga, 43% at the one Zn, and up to 17% too large at three O. With semicore potentials, which we tried afterwards, its median miss was 18%. We found none at In or H, or in a film. Sites with no such form, which can be most of them, give no value. Two sites that lead to one form count once, and a quantity is over those that have it in all its methods. The methods share their atoms, so they can agree on a difference that is only the sample's scatter."], "members": [{"member": "In:Ga:Zn = 3:1:0, cooled at 10 K/ps", "note": "Over 26 values, with a standard error of about 19. In 7, the form leaves a lasting rearrangement of the film. In 26, the form is of a sort that usually isn't the lowest at this charge. In 1, the form relaxes to another structure in HSE06. In 1, the form lies over another that a wider search found at its site. In 1, the form is shallow in r²SCAN, and may ionise in a larger cell."}, {"member": "In:Ga:Zn = 3:1:1, cooled at 10 K/ps", "note": "Over 18 values, with a standard error of about 19. In 8, the form leaves a lasting rearrangement of the film. In 18, the form is of a sort that usually isn't the lowest at this charge. In 1, the form relaxes to another structure in HSE06."}, {"member": "In:Ga:Zn = 3:1:2, cooled at 10 K/ps", "note": "Over 10 values, with a standard error of about 41. In 10, the form is of a sort that usually isn't the lowest at this charge. In 3, the form leaves a lasting rearrangement of the film."}]}, {"quantity": "the mean over a film of the size of ¹⁷O's C_Q at a hydroxyl's O at charge +1, in MHz", "methods_and_checks": ["Plane-wave PAW DFT in VASP 6.6.1, with the potentials In_d, Ga_d_GW, Zn, O and H, at 450 eV, in a periodic amorphous cell of about 72 metal atoms, made self-consistent at the one k-point (¼, ¼, ¼). Each run begins with a rough one in PBEsol, which in a charged cell gives a BRMIX warning, as it starts from neutral atoms. Every run is a single point at a structure that r²SCAN relaxed in our DFT code, in a cell that a learned potential had quenched. A defect's structure is a minimum from a search about one site. It needn't be the lowest there, nor its charge the stable one. The cell has one defect for about 100 O, and a uniform background cancels any charge. Its O are matched to the perfect film's by the least movement, which also names any vacant site, and a distance from the defect is from the nearest of that site and its H. r²SCAN and LAK are meta-GGAs, and HSE06 is a screened hybrid. A quadrupole coupling, as NMR sees it, is C_Q = eQV_zz/h, where V_zz is the largest principal value in size of the electric field gradient at the nucleus, with the atoms at rest and no spin. η is that tensor's asymmetry, from 0 to 1, and near 1 the sign of C_Q means little. Q is 2.85783 for ²H, −25.58 for ¹⁷O, 772 for ¹¹⁵In, 107 for ⁷¹Ga and 122 for ⁶⁷Zn, in mb (Pyykkö, Mol. Phys. 116, 1328, 2018), the last good to 8%. The cores are frozen, so their polarisation is left out. The atoms described are any H, any hydroxyl's O, the nearest metal to any H on metal and, where electrons are trapped, the nearby metal or pair of metals whose spheres gain most s electrons in r²SCAN. Beside an H, those must also match the metals that hold the electrons in our DFT code. If that leaves no O or no metal, the most changed one is added, which is that within 4 Å whose 1s level the defect moves most, up or down. In, Ga and Zn count as bonded to O within 2.65, 2.35 and 2.5 Å, and to H within 2.45, 2.2 and 2.25, and H to O within 1.3. Against PySCF's r²SCAN with all electrons in 11 small molecules, the gradients at In, Ga and Zn were on average 10 to 12% too small with the usual potentials, and 2 to 4% with semicore ones, which free the next s and p shells. With either they were about 4% too small at O, and 3% too large at H. In four cells of amorphous InGaZnO₄, semicore potentials raised In's by 10%, Ga's by 9% and Zn's by 4%. No value here is corrected for that. In five defects' cells with the usual potentials, a cutoff of 600 eV or four k-points moved an element's in r²SCAN by under 1% on average. No larger cell was tried, and no second code has repeated a film. Against seven measured couplings of Zn, Ga and O in crystalline oxides and hydroxides, r²SCAN's median miss was 20%, which misses our bar of 15%, LAK's 20% and HSE06's 18%. r²SCAN's were 20 to 26% too small at three Ga, 43% at the one Zn, and up to 17% too large at three O. With semicore potentials, which we tried afterwards, its median miss was 18%. We found none at In or H, or in a film. Sites with no such form, which can be most of them, give no value. Two sites that lead to one form count once, and a quantity is over those that have it in all its methods. The methods share their atoms, so they can agree on a difference that is only the sample's scatter."], "members": [{"member": "In:Ga:Zn = 3:1:0, cooled at 10 K/ps", "note": "Over 33 values, with a standard error of about 0.15. In 11, the form leaves a lasting rearrangement of the film. In 3, the form lies over another that a wider search found at its site. In 1, the form relaxes to another structure in HSE06.", "r²SCAN": 5.31, "LAK": 5.58, "HSE06": 5.31}, {"member": "In:Ga:Zn = 3:1:1, cooled at 10 K/ps", "note": "Over 32 values, with a standard error of about 0.17. In 3, the form lies over another that a wider search found at its site. In 5, the form leaves a lasting rearrangement of the film. In 1, the form relaxes to another structure in HSE06.", "r²SCAN": 5.37, "LAK": 5.62, "HSE06": 5.39}, {"member": "In:Ga:Zn = 3:1:2, cooled at 10 K/ps", "note": "Over 29 values, with a standard error of about 0.19. In 4, the form leaves a lasting rearrangement of the film. In 2, the form lies over another that a wider search found at its site. In 2, the form relaxes to another structure in HSE06.", "r²SCAN": 5.43, "LAK": 5.66, "HSE06": 5.46}], "agreement": {"margin": 0.26, "all methods": {"on_each_member's_sign": {"agree": 3, "disagree": 0}, "on_each_pair's_order": {"agree": 0, "disagree": 0, "too_close_to_tell": 3}}, "LAK against r²SCAN": {"on_each_member's_sign": {"agree": 3, "disagree": 0}, "on_each_pair's_order": {"agree": 0, "disagree": 0, "too_close_to_tell": 3}, "mean_difference": 0.25, "mean_absolute_difference_as_percent_of_the_mean_size": 4.7, "mean_absolute_difference_in_changes_between_members_as_percent_of_their_mean_size": null}, "HSE06 against r²SCAN": {"on_each_member's_sign": {"agree": 3, "disagree": 0}, "on_each_pair's_order": {"agree": 0, "disagree": 0, "too_close_to_tell": 3}, "mean_difference": 0.0167, "mean_absolute_difference_as_percent_of_the_mean_size": 0.3, "mean_absolute_difference_in_changes_between_members_as_percent_of_their_mean_size": null}}}, {"quantity": "the mean over a film of the size of ¹⁷O's C_Q at a hydroxyl's O at charge −1 (with two electrons trapped on metals), in MHz", "methods_and_checks": ["Plane-wave PAW DFT in VASP 6.6.1, with the potentials In_d, Ga_d_GW, Zn, O and H, at 450 eV, in a periodic amorphous cell of about 72 metal atoms, made self-consistent at the one k-point (¼, ¼, ¼). Each run begins with a rough one in PBEsol, which in a charged cell gives a BRMIX warning, as it starts from neutral atoms. Every run is a single point at a structure that r²SCAN relaxed in our DFT code, in a cell that a learned potential had quenched. A defect's structure is a minimum from a search about one site. It needn't be the lowest there, nor its charge the stable one. The cell has one defect for about 100 O, and a uniform background cancels any charge. Its O are matched to the perfect film's by the least movement, which also names any vacant site, and a distance from the defect is from the nearest of that site and its H. r²SCAN and LAK are meta-GGAs, and HSE06 is a screened hybrid. A quadrupole coupling, as NMR sees it, is C_Q = eQV_zz/h, where V_zz is the largest principal value in size of the electric field gradient at the nucleus, with the atoms at rest and no spin. η is that tensor's asymmetry, from 0 to 1, and near 1 the sign of C_Q means little. Q is 2.85783 for ²H, −25.58 for ¹⁷O, 772 for ¹¹⁵In, 107 for ⁷¹Ga and 122 for ⁶⁷Zn, in mb (Pyykkö, Mol. Phys. 116, 1328, 2018), the last good to 8%. The cores are frozen, so their polarisation is left out. The atoms described are any H, any hydroxyl's O, the nearest metal to any H on metal and, where electrons are trapped, the nearby metal or pair of metals whose spheres gain most s electrons in r²SCAN. Beside an H, those must also match the metals that hold the electrons in our DFT code. If that leaves no O or no metal, the most changed one is added, which is that within 4 Å whose 1s level the defect moves most, up or down. In, Ga and Zn count as bonded to O within 2.65, 2.35 and 2.5 Å, and to H within 2.45, 2.2 and 2.25, and H to O within 1.3. Against PySCF's r²SCAN with all electrons in 11 small molecules, the gradients at In, Ga and Zn were on average 10 to 12% too small with the usual potentials, and 2 to 4% with semicore ones, which free the next s and p shells. With either they were about 4% too small at O, and 3% too large at H. In four cells of amorphous InGaZnO₄, semicore potentials raised In's by 10%, Ga's by 9% and Zn's by 4%. No value here is corrected for that. In five defects' cells with the usual potentials, a cutoff of 600 eV or four k-points moved an element's in r²SCAN by under 1% on average. No larger cell was tried, and no second code has repeated a film. Against seven measured couplings of Zn, Ga and O in crystalline oxides and hydroxides, r²SCAN's median miss was 20%, which misses our bar of 15%, LAK's 20% and HSE06's 18%. r²SCAN's were 20 to 26% too small at three Ga, 43% at the one Zn, and up to 17% too large at three O. With semicore potentials, which we tried afterwards, its median miss was 18%. We found none at In or H, or in a film. Sites with no such form, which can be most of them, give no value. Two sites that lead to one form count once, and a quantity is over those that have it in all its methods. The methods share their atoms, so they can agree on a difference that is only the sample's scatter."], "members": [{"member": "In:Ga:Zn = 3:1:0, cooled at 10 K/ps", "note": "Over 32 values, with a standard error of about 0.23. In 20, the form is shallow in r²SCAN, and may ionise in a larger cell. In 32, the form is of a sort that in HSE06 is almost never as stable as charge +1, except in Ga-rich films with no In. In 16, the form leaves a lasting rearrangement of the film. In 2, the form relaxes to another structure in HSE06. In 4, the form lies over another that a wider search found at its site.", "r²SCAN": 5.37, "LAK": 5.57, "HSE06": 5.41}, {"member": "In:Ga:Zn = 3:1:1, cooled at 10 K/ps", "note": "Over 33 values, with a standard error of about 0.21. In 33, the form is of a sort that in HSE06 is almost never as stable as charge +1, except in Ga-rich films with no In. In 19, the form is shallow in r²SCAN, and may ionise in a larger cell. In 18, the form leaves a lasting rearrangement of the film. In 9, the form lies over another that a wider search found at its site. In 1, the form relaxes to another structure in HSE06.", "r²SCAN": 5.47, "LAK": 5.69, "HSE06": 5.52}, {"member": "In:Ga:Zn = 3:1:2, cooled at 10 K/ps", "note": "Over 28 values, with a standard error of about 0.18. In 20, the form is shallow in r²SCAN, and may ionise in a larger cell. In 28, the form is of a sort that in HSE06 is almost never as stable as charge +1, except in Ga-rich films with no In. In 11, the form leaves a lasting rearrangement of the film. In 3, the form relaxes to another structure in HSE06. In 3, the form lies over another that a wider search found at its site.", "r²SCAN": 5.68, "LAK": 5.91, "HSE06": 5.71}], "agreement": {"margin": 0.32, "all methods": {"on_each_member's_sign": {"agree": 3, "disagree": 0}, "on_each_pair's_order": {"agree": 0, "disagree": 0, "too_close_to_tell": 3}}, "LAK against r²SCAN": {"on_each_member's_sign": {"agree": 3, "disagree": 0}, "on_each_pair's_order": {"agree": 0, "disagree": 0, "too_close_to_tell": 3}, "mean_difference": 0.217, "mean_absolute_difference_as_percent_of_the_mean_size": 3.9, "mean_absolute_difference_in_changes_between_members_as_percent_of_their_mean_size": null}, "HSE06 against r²SCAN": {"on_each_member's_sign": {"agree": 3, "disagree": 0}, "on_each_pair's_order": {"agree": 0, "disagree": 0, "too_close_to_tell": 3}, "mean_difference": 0.04, "mean_absolute_difference_as_percent_of_the_mean_size": 0.7, "mean_absolute_difference_in_changes_between_members_as_percent_of_their_mean_size": null}}}, {"quantity": "the mean over a film of the size of ¹⁷O's C_Q at the most changed O within 4 Å at charge −1, in MHz", "methods_and_checks": ["Plane-wave PAW DFT in VASP 6.6.1, with the potentials In_d, Ga_d_GW, Zn, O and H, at 450 eV, in a periodic amorphous cell of about 72 metal atoms, made self-consistent at the one k-point (¼, ¼, ¼). Each run begins with a rough one in PBEsol, which in a charged cell gives a BRMIX warning, as it starts from neutral atoms. Every run is a single point at a structure that r²SCAN relaxed in our DFT code, in a cell that a learned potential had quenched. A defect's structure is a minimum from a search about one site. It needn't be the lowest there, nor its charge the stable one. The cell has one defect for about 100 O, and a uniform background cancels any charge. Its O are matched to the perfect film's by the least movement, which also names any vacant site, and a distance from the defect is from the nearest of that site and its H. r²SCAN and LAK are meta-GGAs, and HSE06 is a screened hybrid. A quadrupole coupling, as NMR sees it, is C_Q = eQV_zz/h, where V_zz is the largest principal value in size of the electric field gradient at the nucleus, with the atoms at rest and no spin. η is that tensor's asymmetry, from 0 to 1, and near 1 the sign of C_Q means little. Q is 2.85783 for ²H, −25.58 for ¹⁷O, 772 for ¹¹⁵In, 107 for ⁷¹Ga and 122 for ⁶⁷Zn, in mb (Pyykkö, Mol. Phys. 116, 1328, 2018), the last good to 8%. The cores are frozen, so their polarisation is left out. The atoms described are any H, any hydroxyl's O, the nearest metal to any H on metal and, where electrons are trapped, the nearby metal or pair of metals whose spheres gain most s electrons in r²SCAN. Beside an H, those must also match the metals that hold the electrons in our DFT code. If that leaves no O or no metal, the most changed one is added, which is that within 4 Å whose 1s level the defect moves most, up or down. In, Ga and Zn count as bonded to O within 2.65, 2.35 and 2.5 Å, and to H within 2.45, 2.2 and 2.25, and H to O within 1.3. Against PySCF's r²SCAN with all electrons in 11 small molecules, the gradients at In, Ga and Zn were on average 10 to 12% too small with the usual potentials, and 2 to 4% with semicore ones, which free the next s and p shells. With either they were about 4% too small at O, and 3% too large at H. In four cells of amorphous InGaZnO₄, semicore potentials raised In's by 10%, Ga's by 9% and Zn's by 4%. No value here is corrected for that. In five defects' cells with the usual potentials, a cutoff of 600 eV or four k-points moved an element's in r²SCAN by under 1% on average. No larger cell was tried, and no second code has repeated a film. Against seven measured couplings of Zn, Ga and O in crystalline oxides and hydroxides, r²SCAN's median miss was 20%, which misses our bar of 15%, LAK's 20% and HSE06's 18%. r²SCAN's were 20 to 26% too small at three Ga, 43% at the one Zn, and up to 17% too large at three O. With semicore potentials, which we tried afterwards, its median miss was 18%. We found none at In or H, or in a film. Sites with no such form, which can be most of them, give no value. Two sites that lead to one form count once, and a quantity is over those that have it in all its methods. The methods share their atoms, so they can agree on a difference that is only the sample's scatter."], "members": [{"member": "In:Ga:Zn = 3:1:0, cooled at 10 K/ps", "note": "Over 34 values, with a standard error of about 0.25. In 11, the form leaves a lasting rearrangement of the film. In 34, the form is of a sort that usually isn't the lowest at this charge. In 1, the form relaxes to another structure in HSE06. In 3, the form lies over another that a wider search found at its site. In 1, the form is shallow in r²SCAN, and may ionise in a larger cell.", "LAK": 3.57, "HSE06": 4.02}, {"member": "In:Ga:Zn = 3:1:1, cooled at 10 K/ps", "note": "Over 32 values, with a standard error of about 0.19. In 12, the form leaves a lasting rearrangement of the film. In 32, the form is of a sort that usually isn't the lowest at this charge. In 1, the form lies over another that a wider search found at its site. In 1, the form relaxes to another structure in HSE06."}, {"member": "In:Ga:Zn = 3:1:2, cooled at 10 K/ps", "note": "Over 28 values, with a standard error of about 0.22. In 28, the form is of a sort that usually isn't the lowest at this charge. In 8, the form leaves a lasting rearrangement of the film. In 2, the form relaxes to another structure in HSE06.", "r²SCAN": 3.86, "LAK": 3.62, "HSE06": 4.04}]}, {"quantity": "the mean over a film of the size of ⁷¹Ga's C_Q at a metal with a share of the trapped electrons at charge −1 (with two electrons trapped on metals), in MHz", "methods_and_checks": ["Plane-wave PAW DFT in VASP 6.6.1, with the potentials In_d, Ga_d_GW, Zn, O and H, at 450 eV, in a periodic amorphous cell of about 72 metal atoms, made self-consistent at the one k-point (¼, ¼, ¼). Each run begins with a rough one in PBEsol, which in a charged cell gives a BRMIX warning, as it starts from neutral atoms. Every run is a single point at a structure that r²SCAN relaxed in our DFT code, in a cell that a learned potential had quenched. A defect's structure is a minimum from a search about one site. It needn't be the lowest there, nor its charge the stable one. The cell has one defect for about 100 O, and a uniform background cancels any charge. Its O are matched to the perfect film's by the least movement, which also names any vacant site, and a distance from the defect is from the nearest of that site and its H. r²SCAN and LAK are meta-GGAs, and HSE06 is a screened hybrid. A quadrupole coupling, as NMR sees it, is C_Q = eQV_zz/h, where V_zz is the largest principal value in size of the electric field gradient at the nucleus, with the atoms at rest and no spin. η is that tensor's asymmetry, from 0 to 1, and near 1 the sign of C_Q means little. Q is 2.85783 for ²H, −25.58 for ¹⁷O, 772 for ¹¹⁵In, 107 for ⁷¹Ga and 122 for ⁶⁷Zn, in mb (Pyykkö, Mol. Phys. 116, 1328, 2018), the last good to 8%. The cores are frozen, so their polarisation is left out. The atoms described are any H, any hydroxyl's O, the nearest metal to any H on metal and, where electrons are trapped, the nearby metal or pair of metals whose spheres gain most s electrons in r²SCAN. Beside an H, those must also match the metals that hold the electrons in our DFT code. If that leaves no O or no metal, the most changed one is added, which is that within 4 Å whose 1s level the defect moves most, up or down. In, Ga and Zn count as bonded to O within 2.65, 2.35 and 2.5 Å, and to H within 2.45, 2.2 and 2.25, and H to O within 1.3. Against PySCF's r²SCAN with all electrons in 11 small molecules, the gradients at In, Ga and Zn were on average 10 to 12% too small with the usual potentials, and 2 to 4% with semicore ones, which free the next s and p shells. With either they were about 4% too small at O, and 3% too large at H. In four cells of amorphous InGaZnO₄, semicore potentials raised In's by 10%, Ga's by 9% and Zn's by 4%. No value here is corrected for that. In five defects' cells with the usual potentials, a cutoff of 600 eV or four k-points moved an element's in r²SCAN by under 1% on average. No larger cell was tried, and no second code has repeated a film. Against seven measured couplings of Zn, Ga and O in crystalline oxides and hydroxides, r²SCAN's median miss was 20%, which misses our bar of 15%, LAK's 20% and HSE06's 18%. r²SCAN's were 20 to 26% too small at three Ga, 43% at the one Zn, and up to 17% too large at three O. With semicore potentials, which we tried afterwards, its median miss was 18%. We found none at In or H, or in a film. Sites with no such form, which can be most of them, give no value. Two sites that lead to one form count once, and a quantity is over those that have it in all its methods. The methods share their atoms, so they can agree on a difference that is only the sample's scatter."], "members": [{"member": "In:Ga:Zn = 3:1:0, cooled at 10 K/ps", "note": "Over 8 values, with a standard error of about 1.1. In 8, the form is of a sort that in HSE06 is almost never as stable as charge +1, except in Ga-rich films with no In. In 3, the form leaves a lasting rearrangement of the film. In 4, the form is shallow in r²SCAN, and may ionise in a larger cell. In 2, the form lies over another that a wider search found at its site. In 1, the form relaxes to another structure in HSE06.", "r²SCAN": 16.4, "LAK": 17.1, "HSE06": 17.1}, {"member": "In:Ga:Zn = 3:1:1, cooled at 10 K/ps", "note": "Over 9 values, with a standard error of about 3.3. In 9, the form is of a sort that in HSE06 is almost never as stable as charge +1, except in Ga-rich films with no In. In 5, the form is shallow in r²SCAN, and may ionise in a larger cell. In 6, the form leaves a lasting rearrangement of the film. In 4, the form lies over another that a wider search found at its site.", "r²SCAN": 22.1, "LAK": 23.0, "HSE06": 23.3}, {"member": "In:Ga:Zn = 3:1:2, cooled at 10 K/ps", "note": "Over 7 values, with a standard error of about 2.6. In 7, the form is of a sort that in HSE06 is almost never as stable as charge +1, except in Ga-rich films with no In. In 5, the form is shallow in r²SCAN, and may ionise in a larger cell. In 3, the form lies over another that a wider search found at its site. In 1, the form leaves a lasting rearrangement of the film.", "r²SCAN": 19.1, "LAK": 20.4, "HSE06": 20.3}], "agreement": {"margin": 4.7, "all methods": {"on_each_member's_sign": {"agree": 3, "disagree": 0}, "on_each_pair's_order": {"agree": 1, "disagree": 0, "too_close_to_tell": 2}}, "LAK against r²SCAN": {"on_each_member's_sign": {"agree": 3, "disagree": 0}, "on_each_pair's_order": {"agree": 1, "disagree": 0, "too_close_to_tell": 2}, "mean_difference": 0.967, "mean_absolute_difference_as_percent_of_the_mean_size": 5.0, "mean_absolute_difference_in_changes_between_members_as_percent_of_their_mean_size": null}, "HSE06 against r²SCAN": {"on_each_member's_sign": {"agree": 3, "disagree": 0}, "on_each_pair's_order": {"agree": 1, "disagree": 0, "too_close_to_tell": 2}, "mean_difference": 1.03, "mean_absolute_difference_as_percent_of_the_mean_size": 5.4, "mean_absolute_difference_in_changes_between_members_as_percent_of_their_mean_size": null}}}, {"quantity": "the mean over a film of the size of ⁷¹Ga's C_Q at the most changed metal within 4 Å at charge +1, in MHz", "methods_and_checks": ["Plane-wave PAW DFT in VASP 6.6.1, with the potentials In_d, Ga_d_GW, Zn, O and H, at 450 eV, in a periodic amorphous cell of about 72 metal atoms, made self-consistent at the one k-point (¼, ¼, ¼). Each run begins with a rough one in PBEsol, which in a charged cell gives a BRMIX warning, as it starts from neutral atoms. Every run is a single point at a structure that r²SCAN relaxed in our DFT code, in a cell that a learned potential had quenched. A defect's structure is a minimum from a search about one site. It needn't be the lowest there, nor its charge the stable one. The cell has one defect for about 100 O, and a uniform background cancels any charge. Its O are matched to the perfect film's by the least movement, which also names any vacant site, and a distance from the defect is from the nearest of that site and its H. r²SCAN and LAK are meta-GGAs, and HSE06 is a screened hybrid. A quadrupole coupling, as NMR sees it, is C_Q = eQV_zz/h, where V_zz is the largest principal value in size of the electric field gradient at the nucleus, with the atoms at rest and no spin. η is that tensor's asymmetry, from 0 to 1, and near 1 the sign of C_Q means little. Q is 2.85783 for ²H, −25.58 for ¹⁷O, 772 for ¹¹⁵In, 107 for ⁷¹Ga and 122 for ⁶⁷Zn, in mb (Pyykkö, Mol. Phys. 116, 1328, 2018), the last good to 8%. The cores are frozen, so their polarisation is left out. The atoms described are any H, any hydroxyl's O, the nearest metal to any H on metal and, where electrons are trapped, the nearby metal or pair of metals whose spheres gain most s electrons in r²SCAN. Beside an H, those must also match the metals that hold the electrons in our DFT code. If that leaves no O or no metal, the most changed one is added, which is that within 4 Å whose 1s level the defect moves most, up or down. In, Ga and Zn count as bonded to O within 2.65, 2.35 and 2.5 Å, and to H within 2.45, 2.2 and 2.25, and H to O within 1.3. Against PySCF's r²SCAN with all electrons in 11 small molecules, the gradients at In, Ga and Zn were on average 10 to 12% too small with the usual potentials, and 2 to 4% with semicore ones, which free the next s and p shells. With either they were about 4% too small at O, and 3% too large at H. In four cells of amorphous InGaZnO₄, semicore potentials raised In's by 10%, Ga's by 9% and Zn's by 4%. No value here is corrected for that. In five defects' cells with the usual potentials, a cutoff of 600 eV or four k-points moved an element's in r²SCAN by under 1% on average. No larger cell was tried, and no second code has repeated a film. Against seven measured couplings of Zn, Ga and O in crystalline oxides and hydroxides, r²SCAN's median miss was 20%, which misses our bar of 15%, LAK's 20% and HSE06's 18%. r²SCAN's were 20 to 26% too small at three Ga, 43% at the one Zn, and up to 17% too large at three O. With semicore potentials, which we tried afterwards, its median miss was 18%. We found none at In or H, or in a film. Sites with no such form, which can be most of them, give no value. Two sites that lead to one form count once, and a quantity is over those that have it in all its methods. The methods share their atoms, so they can agree on a difference that is only the sample's scatter."], "members": [{"member": "In:Ga:Zn = 3:1:0, cooled at 10 K/ps", "note": "Over 8 values, with a standard error of about 1.6. In 2, the form leaves a lasting rearrangement of the film. In 1, the form relaxes to another structure in HSE06.", "r²SCAN": 18.5, "LAK": 18.7, "HSE06": 19.2}, {"member": "In:Ga:Zn = 3:1:1, cooled at 10 K/ps", "note": "Over 4 values, with a standard error of about 2.2. In 1, the form lies over another that a wider search found at its site.", "r²SCAN": 20.8, "LAK": 21.0, "HSE06": 21.7}, {"member": "In:Ga:Zn = 3:1:2, cooled at 10 K/ps", "note": "Over 7 values, with a standard error of about 2.6. In 1, the form leaves a lasting rearrangement of the film. In 1, the form lies over another that a wider search found at its site. In 1, the form relaxes to another structure in HSE06.", "LAK": 17.0}]}, {"quantity": "the mean over a film of the size of ⁷¹Ga's C_Q at the nearest metal to an H on metal at charge −1, in MHz", "methods_and_checks": ["Plane-wave PAW DFT in VASP 6.6.1, with the potentials In_d, Ga_d_GW, Zn, O and H, at 450 eV, in a periodic amorphous cell of about 72 metal atoms, made self-consistent at the one k-point (¼, ¼, ¼). Each run begins with a rough one in PBEsol, which in a charged cell gives a BRMIX warning, as it starts from neutral atoms. Every run is a single point at a structure that r²SCAN relaxed in our DFT code, in a cell that a learned potential had quenched. A defect's structure is a minimum from a search about one site. It needn't be the lowest there, nor its charge the stable one. The cell has one defect for about 100 O, and a uniform background cancels any charge. Its O are matched to the perfect film's by the least movement, which also names any vacant site, and a distance from the defect is from the nearest of that site and its H. r²SCAN and LAK are meta-GGAs, and HSE06 is a screened hybrid. A quadrupole coupling, as NMR sees it, is C_Q = eQV_zz/h, where V_zz is the largest principal value in size of the electric field gradient at the nucleus, with the atoms at rest and no spin. η is that tensor's asymmetry, from 0 to 1, and near 1 the sign of C_Q means little. Q is 2.85783 for ²H, −25.58 for ¹⁷O, 772 for ¹¹⁵In, 107 for ⁷¹Ga and 122 for ⁶⁷Zn, in mb (Pyykkö, Mol. Phys. 116, 1328, 2018), the last good to 8%. The cores are frozen, so their polarisation is left out. The atoms described are any H, any hydroxyl's O, the nearest metal to any H on metal and, where electrons are trapped, the nearby metal or pair of metals whose spheres gain most s electrons in r²SCAN. Beside an H, those must also match the metals that hold the electrons in our DFT code. If that leaves no O or no metal, the most changed one is added, which is that within 4 Å whose 1s level the defect moves most, up or down. In, Ga and Zn count as bonded to O within 2.65, 2.35 and 2.5 Å, and to H within 2.45, 2.2 and 2.25, and H to O within 1.3. Against PySCF's r²SCAN with all electrons in 11 small molecules, the gradients at In, Ga and Zn were on average 10 to 12% too small with the usual potentials, and 2 to 4% with semicore ones, which free the next s and p shells. With either they were about 4% too small at O, and 3% too large at H. In four cells of amorphous InGaZnO₄, semicore potentials raised In's by 10%, Ga's by 9% and Zn's by 4%. No value here is corrected for that. In five defects' cells with the usual potentials, a cutoff of 600 eV or four k-points moved an element's in r²SCAN by under 1% on average. No larger cell was tried, and no second code has repeated a film. Against seven measured couplings of Zn, Ga and O in crystalline oxides and hydroxides, r²SCAN's median miss was 20%, which misses our bar of 15%, LAK's 20% and HSE06's 18%. r²SCAN's were 20 to 26% too small at three Ga, 43% at the one Zn, and up to 17% too large at three O. With semicore potentials, which we tried afterwards, its median miss was 18%. We found none at In or H, or in a film. Sites with no such form, which can be most of them, give no value. Two sites that lead to one form count once, and a quantity is over those that have it in all its methods. The methods share their atoms, so they can agree on a difference that is only the sample's scatter."], "members": [{"member": "In:Ga:Zn = 3:1:0, cooled at 10 K/ps", "note": "Over 8 values, with a standard error of about 2.3. In 4, the form leaves a lasting rearrangement of the film. In 8, the form is of a sort that usually isn't the lowest at this charge. In 2, the form lies over another that a wider search found at its site."}, {"member": "In:Ga:Zn = 3:1:2, cooled at 10 K/ps", "note": "Over 5 values, with a standard error of about 3.5. In 1, the form leaves a lasting rearrangement of the film. In 5, the form is of a sort that usually isn't the lowest at this charge. In 1, the form relaxes to another structure in HSE06."}]}, {"quantity": "the mean over a film of the size of ⁶⁷Zn's C_Q at the most changed metal within 4 Å at charge +1, in MHz", "methods_and_checks": ["Plane-wave PAW DFT in VASP 6.6.1, with the potentials In_d, Ga_d_GW, Zn, O and H, at 450 eV, in a periodic amorphous cell of about 72 metal atoms, made self-consistent at the one k-point (¼, ¼, ¼). Each run begins with a rough one in PBEsol, which in a charged cell gives a BRMIX warning, as it starts from neutral atoms. Every run is a single point at a structure that r²SCAN relaxed in our DFT code, in a cell that a learned potential had quenched. A defect's structure is a minimum from a search about one site. It needn't be the lowest there, nor its charge the stable one. The cell has one defect for about 100 O, and a uniform background cancels any charge. Its O are matched to the perfect film's by the least movement, which also names any vacant site, and a distance from the defect is from the nearest of that site and its H. r²SCAN and LAK are meta-GGAs, and HSE06 is a screened hybrid. A quadrupole coupling, as NMR sees it, is C_Q = eQV_zz/h, where V_zz is the largest principal value in size of the electric field gradient at the nucleus, with the atoms at rest and no spin. η is that tensor's asymmetry, from 0 to 1, and near 1 the sign of C_Q means little. Q is 2.85783 for ²H, −25.58 for ¹⁷O, 772 for ¹¹⁵In, 107 for ⁷¹Ga and 122 for ⁶⁷Zn, in mb (Pyykkö, Mol. Phys. 116, 1328, 2018), the last good to 8%. The cores are frozen, so their polarisation is left out. The atoms described are any H, any hydroxyl's O, the nearest metal to any H on metal and, where electrons are trapped, the nearby metal or pair of metals whose spheres gain most s electrons in r²SCAN. Beside an H, those must also match the metals that hold the electrons in our DFT code. If that leaves no O or no metal, the most changed one is added, which is that within 4 Å whose 1s level the defect moves most, up or down. In, Ga and Zn count as bonded to O within 2.65, 2.35 and 2.5 Å, and to H within 2.45, 2.2 and 2.25, and H to O within 1.3. Against PySCF's r²SCAN with all electrons in 11 small molecules, the gradients at In, Ga and Zn were on average 10 to 12% too small with the usual potentials, and 2 to 4% with semicore ones, which free the next s and p shells. With either they were about 4% too small at O, and 3% too large at H. In four cells of amorphous InGaZnO₄, semicore potentials raised In's by 10%, Ga's by 9% and Zn's by 4%. No value here is corrected for that. In five defects' cells with the usual potentials, a cutoff of 600 eV or four k-points moved an element's in r²SCAN by under 1% on average. No larger cell was tried, and no second code has repeated a film. Against seven measured couplings of Zn, Ga and O in crystalline oxides and hydroxides, r²SCAN's median miss was 20%, which misses our bar of 15%, LAK's 20% and HSE06's 18%. r²SCAN's were 20 to 26% too small at three Ga, 43% at the one Zn, and up to 17% too large at three O. With semicore potentials, which we tried afterwards, its median miss was 18%. We found none at In or H, or in a film. Sites with no such form, which can be most of them, give no value. Two sites that lead to one form count once, and a quantity is over those that have it in all its methods. The methods share their atoms, so they can agree on a difference that is only the sample's scatter."], "members": [{"member": "In:Ga:Zn = 3:1:1, cooled at 10 K/ps", "note": "Over 6 values, with a standard error of about 4.4. In 1, the form lies over another that a wider search found at its site. In 1, the form leaves a lasting rearrangement of the film.", "r²SCAN": 33.9, "LAK": 34.5, "HSE06": 34.4}, {"member": "In:Ga:Zn = 3:1:2, cooled at 10 K/ps", "note": "Over 11 values, with a standard error of about 1.7. In 2, the form leaves a lasting rearrangement of the film. In 1, the form lies over another that a wider search found at its site.", "r²SCAN": 21.9, "LAK": 22.3, "HSE06": 22.5}], "agreement": {"margin": 6.3, "all methods": {"on_each_member's_sign": {"agree": 2, "disagree": 0}, "on_each_pair's_order": {"agree": 1, "disagree": 0}}, "LAK against r²SCAN": {"on_each_member's_sign": {"agree": 2, "disagree": 0}, "on_each_pair's_order": {"agree": 1, "disagree": 0}, "mean_difference": 0.5, "mean_absolute_difference_as_percent_of_the_mean_size": 1.8, "mean_absolute_difference_in_changes_between_members_as_percent_of_their_mean_size": 1.7}, "HSE06 against r²SCAN": {"on_each_member's_sign": {"agree": 2, "disagree": 0}, "on_each_pair's_order": {"agree": 1, "disagree": 0}, "mean_difference": 0.55, "mean_absolute_difference_as_percent_of_the_mean_size": 2.0, "mean_absolute_difference_in_changes_between_members_as_percent_of_their_mean_size": 0.8}}}, {"quantity": "the mean over a film of the size of ⁶⁷Zn's C_Q at the nearest metal to an H on metal at charge −1, in MHz", "methods_and_checks": ["Plane-wave PAW DFT in VASP 6.6.1, with the potentials In_d, Ga_d_GW, Zn, O and H, at 450 eV, in a periodic amorphous cell of about 72 metal atoms, made self-consistent at the one k-point (¼, ¼, ¼). Each run begins with a rough one in PBEsol, which in a charged cell gives a BRMIX warning, as it starts from neutral atoms. Every run is a single point at a structure that r²SCAN relaxed in our DFT code, in a cell that a learned potential had quenched. A defect's structure is a minimum from a search about one site. It needn't be the lowest there, nor its charge the stable one. The cell has one defect for about 100 O, and a uniform background cancels any charge. Its O are matched to the perfect film's by the least movement, which also names any vacant site, and a distance from the defect is from the nearest of that site and its H. r²SCAN and LAK are meta-GGAs, and HSE06 is a screened hybrid. A quadrupole coupling, as NMR sees it, is C_Q = eQV_zz/h, where V_zz is the largest principal value in size of the electric field gradient at the nucleus, with the atoms at rest and no spin. η is that tensor's asymmetry, from 0 to 1, and near 1 the sign of C_Q means little. Q is 2.85783 for ²H, −25.58 for ¹⁷O, 772 for ¹¹⁵In, 107 for ⁷¹Ga and 122 for ⁶⁷Zn, in mb (Pyykkö, Mol. Phys. 116, 1328, 2018), the last good to 8%. The cores are frozen, so their polarisation is left out. The atoms described are any H, any hydroxyl's O, the nearest metal to any H on metal and, where electrons are trapped, the nearby metal or pair of metals whose spheres gain most s electrons in r²SCAN. Beside an H, those must also match the metals that hold the electrons in our DFT code. If that leaves no O or no metal, the most changed one is added, which is that within 4 Å whose 1s level the defect moves most, up or down. In, Ga and Zn count as bonded to O within 2.65, 2.35 and 2.5 Å, and to H within 2.45, 2.2 and 2.25, and H to O within 1.3. Against PySCF's r²SCAN with all electrons in 11 small molecules, the gradients at In, Ga and Zn were on average 10 to 12% too small with the usual potentials, and 2 to 4% with semicore ones, which free the next s and p shells. With either they were about 4% too small at O, and 3% too large at H. In four cells of amorphous InGaZnO₄, semicore potentials raised In's by 10%, Ga's by 9% and Zn's by 4%. No value here is corrected for that. In five defects' cells with the usual potentials, a cutoff of 600 eV or four k-points moved an element's in r²SCAN by under 1% on average. No larger cell was tried, and no second code has repeated a film. Against seven measured couplings of Zn, Ga and O in crystalline oxides and hydroxides, r²SCAN's median miss was 20%, which misses our bar of 15%, LAK's 20% and HSE06's 18%. r²SCAN's were 20 to 26% too small at three Ga, 43% at the one Zn, and up to 17% too large at three O. With semicore potentials, which we tried afterwards, its median miss was 18%. We found none at In or H, or in a film. Sites with no such form, which can be most of them, give no value. Two sites that lead to one form count once, and a quantity is over those that have it in all its methods. The methods share their atoms, so they can agree on a difference that is only the sample's scatter."], "members": [{"member": "In:Ga:Zn = 3:1:1, cooled at 10 K/ps", "note": "Over 11 values, with a standard error of about 1.5. In 4, the form leaves a lasting rearrangement of the film. In 11, the form is of a sort that usually isn't the lowest at this charge. In 1, the form lies over another that a wider search found at its site."}, {"member": "In:Ga:Zn = 3:1:2, cooled at 10 K/ps", "note": "Over 13 values, with a standard error of about 1.3. In 13, the form is of a sort that usually isn't the lowest at this charge. In 4, the form leaves a lasting rearrangement of the film. In 1, the form relaxes to another structure in HSE06.", "r²SCAN": 14.9, "LAK": 15.2, "HSE06": 15.5}]}]}